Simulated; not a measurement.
{"formula": "CoRuAsO6", "space_group": "P-31c", "property": "band gap", "method": {"name": "HSE06, without phonons or spin–orbit coupling", "program": "dft", "known_error": "In our tests on 44 magnetic insulators of 3d metals, HSE06 missed the measured gap, mostly an edge of absorption, by 0.7 eV on average, and was usually too wide."}, "notes": ["Whether the gap is direct is judged in the zone of the magnetic cell, which is twice as large as the crystal's primitive cell and folds its bands.", "An atomic sphere holds only a third to three quarters of a 4d or 5d ion's spin.", "The remaining notes are on the crystal's structure and ground state.", "r²SCAN+U can choose the wrong magnetic order, or give one to a crystal that really has none."], "caution": "Some of these results are doubtful; see the notes after them.", "structure": {"cell": {"a": 4.949, "c": 8.8}, "sites": [["Co", "2b", 0, 0, 0], ["Ru", "2c", "1/3", "2/3", 0.25], ["As", "2d", "2/3", "1/3", 0.25], ["O", "12i", 0.0163, 0.3642, 0.6349]], "relaxed_in": "r²SCAN+U (U = 2.3 eV on Co)", "starting_structure": "a calculated one from the Alexandria database"}, "values": {"band_gap_eV": 1.88, "gap_type": "indirect", "least_direct_gap_eV": 1.94, "sizes_of_the_largest_moments_within_atomic_spheres_μB": {"Co": 2.66, "Ru": 1.57, "O": 0.1}}, "ground_state": {"method": "r²SCAN+U", "program": "dft", "energy_above_hull_meV_per_atom": 32, "band_gap_eV": 0.83, "magnetic_order": "antiferromagnetic", "kind_of_order_is_decided_in_this_method": false}, "notes_on_the_results": {"notes": ["HSE06 can hold up moments and open a false gap in a compound of a 4d or 5d metal that is really a metal, as many ruthenates and molybdates are.", "The remaining notes are on the crystal's structure and ground state.", "The magnetic order is undecided, since the states that were compared may fill their orbitals differently.", "In its magnetic order, a distortion strains the crystal by up to 0.2%, which is averaged out in the structure that is given.", "The ground state leaves out spin–orbit coupling, which is strong on Ru, and can change or remove the moments, and with them the order and any gap."]}, "run_times": {"this_property": ["HSE06 single point with band energies (36 atoms, 24 k-points, bands at 5 k-points, spin-polarised): 3.4 min on 16 vCPUs (AMD EPYC)."]}}